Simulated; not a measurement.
{"formula": "Fe3NiAs8", "space_group": "P2/m", "property": "Bader charges", "method": {"name": "r²SCAN, with Bader's analysis of the density", "program": "our DFT code", "known_error": "In our tests on over 100 crystals, our DFT code's and VASP's mean charges of an element differed by 0.01 e in the median, and by about 0.3 e at most, in perchlorates, where our DFT code's match a calculation with all the electrons."}, "notes": ["Sites are numbered by element in the order of the structure's list, and are given only where an element's atoms differ by 0.05 e or more.", "A Bader charge is not an oxidation state: in a salt it's usually smaller, and in an alloy it also counts how the atoms share the space.", "Our own script averages the atoms' charges, and gives any maximum of the density on a bond between two like atoms of a non-metal or metalloid to those atoms.", "Electrons between the atoms, as in an electride, count as an atom's unless the density has a maximum there.", "The remaining notes are on the crystal's structure and ground state.", "r²SCAN puts the magnetic metals Cr, Fe and Co too low in energy beside many of their compounds, so one that has been made can seem unstable, most of all where that element is among its competing phases.", "r²SCAN can give a metal moments that are too large, or that the real one lacks, and can choose the wrong order."], "caution": "The crystal's structure or ground state is in some doubt; see the notes after the results.", "values": {"mean_charges_e": {"Fe": 0.35, "Ni": 0.13, "As": -0.15}, "charges_of_unlike_sites_e": {"Fe1": 0.4, "Fe2": 0.32, "As1": -0.14, "As2": -0.17, "As3": -0.19, "As4": -0.08}, "mean_basin_volumes_Å3": {"Fe": 10.8, "Ni": 11.3, "As": 17.9}}, "structure": {"cell": {"a": 5.187, "b": 3.019, "c": 11.913, "beta": 90.11}, "sites": [["Fe", "1a", 0, 0, 0], ["Fe", "2n", 0.4986, 0.5, 0.7479], ["Ni", "1c", 0, 0, 0.5], ["As", "2m", 0.1835, 0, 0.3148], ["As", "2m", 0.1866, 0, 0.8168], ["As", "2n", 0.3198, 0.5, 0.0691], ["As", "2n", 0.3214, 0.5, 0.5691]], "relaxed_in": "r²SCAN", "starting_structure": "a calculated one from the Materials Project"}, "ground_state": {"method": "r²SCAN", "program": "our DFT code", "energy_above_hull_meV_per_atom": 3, "magnetic_order": "ferrimagnetic", "kind_of_order_is_decided_in_this_method": false}, "notes_on_the_results": {"notes": ["The remaining notes are on the crystal's structure and ground state.", "The magnetic order is undecided, since the lowest states are too close to rank with confidence."]}, "run_times": {"this_property": ["Our DFT code, r²SCAN single point with Bader charges (12 atoms, 640 k-points, spin-polarised): 2.3 min on 16 vCPUs (AMD EPYC)."]}}